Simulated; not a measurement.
{"formula": "BaCd2P2", "space_group": "P-3m1", "property": "pair of antisites", "of": {"defect": "Ba and Cd on each other's sites", "charge": 0}, "method": {"name": "r²SCAN+rVV10 supercell, relaxed in a fixed cell", "program": "dft", "known_error": "It wasn't checked against measurement; in our tests larger cells changed it by up to 0.52 eV, and may change it by more where the two atoms aren't neighbours or leave their sites."}, "notes": ["Two nearby atoms of unlike elements, from among Ba and Cd, were exchanged in a supercell of 60 atoms that repeats every 11.6 Å, and all atoms were relaxed in the fixed cell.", "Only the neutral defect was calculated, though in a crystal with a gap a charged one may cost less.", "The remaining notes are on the crystal's structure and ground state.", "The gap in r²SCAN+rVV10 is typically 20 to 30% too narrow, by our tests."], "values": {"energy_to_exchange_two_nearby_atoms_eV": 3.4}, "structure": {"cell": {"a": 4.401, "c": 7.554}, "sites": [["Ba", "1a", 0, 0, 0], ["Cd", "2d", "1/3", "2/3", 0.3696], ["P", "2d", "1/3", "2/3", 0.7335]], "relaxed_in": "r²SCAN+rVV10", "starting_structure": "a calculated one from the Materials Project"}, "ground_state": {"method": "r²SCAN+rVV10", "program": "dft", "energy_above_hull_meV_per_atom": 0, "magnetic_order": "none"}, "notes_on_the_results": {"notes": ["The pair is Ba–Cd (3.78 Å), whose exchange takes 3.40 eV.", "The mean distance to the atoms that were nearest to each site goes from 3.24 to 3.33 Å with Cd on Ba's site (6 P, which end at 2.70 to 4.10 Å) and from 2.68 to 2.97 Å with Ba on Cd's site (4 P, which end at 2.89 to 3.08 Å). Those atoms are each site's nearest before the swap, and needn't be so afterwards. The distances that shorten by 0.4 Å or more, to under 3.6 Å, are 1 Cd–Cd from 3.78 to 3.09 Å and 3 Cd–P from 3.24 to 2.71 Å. One Cd atom moves by 0.9 Å.", "The crystal's gap in r²SCAN+rVV10 is 1.14 eV, and the swap leaves no level deep in it, and no free electrons or holes. Its empty levels lie down to about 0.1 eV under the conduction band.", "A learned potential (PET-OMat) gave DFT its first guess, and found no other low minimum by pushing the atoms around this pair, leaving aside any in which it goes back."]}, "run_times": {"this_property": ["The learned potential PET-OMat, relaxations of a supercell with an antisite pair (60 atoms, 1 defect position): 35 s on 16 vCPUs (AMD EPYC).", "r²SCAN+rVV10 relaxation in a fixed cell, 2 runs (60 atoms, 4 k-points): 26 s (5 steps) and 27 s (4 steps) on 16 vCPUs (Intel Xeon).", "r²SCAN+rVV10 single point, 3 runs (60 atoms): from 30 s (4 k-points, spin-polarised) to 46 s (3×3×3 k-mesh) on 16 vCPUs, summing to 1.8 min.", "r²SCAN+rVV10 single point, 2 runs (5 atoms): 5 s (48 k-points) and 11 s (324 k-points) on 4 vCPUs (Intel Xeon).", "Together these used 53 vCPU-minutes.", "Its runs, timed or not, include those on the perfect crystal."]}}